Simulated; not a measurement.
{"formula": "CaFeIrGe2", "space_group": "I-4m2", "property": "magnetic moments under pressure", "method": {"name": "r²SCAN, from cells of slightly less and more volume with the shape and atoms relaxed, at 0 K", "program": "dft", "known_error": "In our tests of r²SCAN on three strongly magnetic metals, the net moment's fall with pressure was within 12% of the measured one in two of them, but three times too small in YFe₂, and in 29 crystals whose d ln m/d ln V was 1 or more, another meta-GGA found no magnetic order in half, and typically differed by a factor of two in the rest."}, "notes": ["The values leave out spin–orbit coupling.", "The remaining notes are on the crystal's structure and ground state.", "r²SCAN puts the magnetic metals Cr, Fe and Co too low in energy beside many of their compounds, so one that has been made can seem unstable, most of all where that element is among its competing phases.", "r²SCAN can give a metal moments that are too large, or that the real one lacks, and can choose the wrong order."], "caution": "The crystal's structure or ground state is in some doubt; see the notes after the results.", "values": {"log_moment_slope_with_log_volume": 0.64, "hydrostatic_bulk_modulus_GPa": 108}, "structure": {"cell": {"a": 4.037, "c": 10.724}, "sites": [["Ca", "2a", 0, 0, 0], ["Fe", "2c", 0, 0.5, 0.25], ["Ir", "2d", 0, 0.5, 0.75], ["Ge", "4e", 0, 0, 0.3796]], "relaxed_in": "r²SCAN", "starting_structure": "a calculated one from the Alexandria database"}, "ground_state": {"method": "r²SCAN", "program": "dft", "energy_above_hull_meV_per_atom": 36, "magnetic_order": "antiferromagnetic"}, "notes_on_the_results": {"notes": ["With 2% less and more volume (steps of 0.02 in ln V), and the shape and atoms relaxed, in the same magnetic order, the pressure changes by +2.27 and −2.04 GPa, which is a bulk modulus of 108 GPa. Each 1% of volume changes a by 0.35% and c by 0.30%.", "The integral of the spin density's size, which is 0.65 μB per atom, changes by −1.34% when squeezed and by +1.23% when stretched, so d ln m/d ln V is 0.64.", "The remaining notes are on the crystal's structure and ground state.", "In its magnetic order, a distortion strains the crystal by up to 0.8% and shifts atoms by up to 0.02 Å, which is averaged out in the structure that is given."]}, "run_times": {"this_property": ["r²SCAN relaxation in a fixed cell, 7 runs (10 atoms, 540 k-points, spin-polarised): from 28 s (3 steps) to 2.5 min (4 steps) on 16 vCPUs, summing to 11 min."]}}